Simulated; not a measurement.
{"formula": "V9Fe3Ga4", "space_group": "Pm", "property": "orbital make-up of the electronic states", "method": {"name": "r²SCAN, with Löwdin's projections of the states", "program": "our DFT code", "known_error": "In our tests on 61 crystals, our DFT code and VASP agreed within 0.05 eV on a centre and 1 point on a share nine times in ten, but another choice of orbitals often changes a share by 10 to 60% of itself, and typically moves a centre by 0.1 eV, or by 0.3 for an early metal's d and 0.7 for a metal's p."}, "notes": ["Our DFT code projects the states on free atoms' orbitals, made orthogonal by Löwdin's method, and our own script averages over energy, so counts and shares are approximate.", "A shell's centre is the mean energy of the middle 80% of its filled states, over all its element's atoms, and its marks are the means around their 10% and 90% points. Its count includes its share of the bonds, so a formally empty shell has one too.", "Energies are from the Fermi level, and states are counted down to −12 eV, or −17 for V 3d, Ga 4s and Ga 4p. A shell may have gaps between its marks, so its centre is a mean and needn't be a level. Weight in a distant band can pull a mark far out, and the centre too.", "Densities of states are of both spins, and are converged to about 5%, except beside narrow peaks and in dips. Those at the Fermi level are averaged over about 0.1 eV, so beside a steep edge they take in its tail.", "The rest of the states lies in shells that aren't named, such as most elements' outer s, or in no orbital, as between the atoms. Most metals' empty p shells aren't projected on, so their neighbours' counts and shares take in part of that weight.", "The remaining notes are on the crystal's structure and ground state.", "r²SCAN puts the magnetic metals Cr, Fe and Co too low in energy beside many of their compounds, so one that has been made can seem unstable, most of all where that element is among its competing phases.", "r²SCAN can give a metal moments that are too large, or that the real one lacks, and can choose the wrong order."], "caution": "The crystal's structure or ground state is in some doubt; see the notes after the results.", "structure": {"cell": {"a": 4.711, "b": 4.67, "c": 9.435, "beta": 90.25}, "sites": [["V", "1a", 0, 0, 0], ["V", "1a", 0.0105, 0, 0.4989], ["V", "1a", 0.5078, 0, 1.0017], ["V", "1b", 0.2522, 0.5, 0.3767], ["V", "1b", 0.2526, 0.5, 0.8764], ["V", "2c", 0.7526, 0.2486, 0.75], ["V", "2c", 0.7596, 0.2465, 0.2526], ["Fe", "1a", 0.5063, 0, 0.5002], ["Fe", "1b", 0.2546, 0.5, 0.1274], ["Fe", "1b", 0.2534, 0.5, 0.6254], ["Ga", "1a", 0.2556, 0, 0.7496], ["Ga", "1a", 0.2578, 0, 0.2504], ["Ga", "1b", 0.7516, 0.5, 0.5016], ["Ga", "1b", 0.7547, 0.5, 0.0018]], "relaxed_in": "r²SCAN", "starting_structure": "a calculated one from the Materials Project"}, "values": {"filled_shells": {"V 3d": {"electrons_per_atom": 4.0, "centre_eV": -1.65, "lower_mark_eV": -3.8, "upper_mark_eV": -0.3}, "Fe 3d": {"electrons_per_atom": 6.8, "centre_eV": -2.51, "lower_mark_eV": -3.9, "upper_mark_eV": -0.7}, "Ga 4s": {"electrons_per_atom": 1.2, "centre_eV": -7.47, "lower_mark_eV": -8.8, "upper_mark_eV": -4.1}, "Ga 4p": {"electrons_per_atom": 2.7, "centre_eV": -3.12, "lower_mark_eV": -5.2, "upper_mark_eV": -1.0}}, "states_at_the_fermi_level_per_eV_per_atom": 0.63, "mean_states_per_eV_per_atom_in_ranges_from_the_fermi_level": {"−1.5 to 0 eV": 1.02, "−0.3 to 0 eV": 0.85, "0 to 0.3 eV": 0.6, "0 to 1.5 eV": 0.83}, "shares_at_the_fermi_level_percent": {"V 3d": 72, "Fe 3d": 14, "Ga 4p": 6, "Ga 4s": 1, "the rest": 6}, "states_at_the_fermi_level_per_eV_per_atom_of_its_element": {"V 3d": 0.81, "Fe 3d": 0.48, "Ga 4s": 0.013, "Ga 4p": 0.16}}, "ground_state": {"method": "r²SCAN", "program": "our DFT code", "energy_above_hull_meV_per_atom": 44, "magnetic_order": "ferrimagnetic", "kind_of_order_is_decided_in_this_method": false}, "notes_on_the_results": {"notes": ["Within 1.5 eV of the Fermi level the density of states, per eV and atom and averaged over about 0.1 eV, is highest (1.42) at −0.40 eV. Within 1.5 eV of the Fermi level it is lowest (0.59) at +0.25 eV.", "The remaining notes are on the crystal's structure and ground state.", "The magnetic order is undecided, since the lowest states are too close to rank with confidence."]}, "run_times": {"this_property": ["Our DFT code, r²SCAN single point with density of states (16 atoms, 256 k-points, 1,372-point k-mesh for the density of states, spin-polarised): 6.1 min on 16 vCPUs (AMD EPYC)."]}}